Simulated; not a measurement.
{"formula": "Y5Sn2Si2", "space_group": "Cmce", "property": "optical response and colour of a metal", "method": {"name": "r²SCAN", "program": "dft", "known_error": "In our tests on 21 metals, its reflectance near 633 nm missed the measured one by 4 percentage points in the median, but by 19 to 28 in copper, TiN and AuAl₂, and in an earlier test by 38 in VN."}, "notes": ["The spectrum is that of independent particles, without local fields or spin–orbit coupling. The free electrons' damping isn't calculated, but taken as 0.1 eV. The transitions between bands are smeared by 0.1 eV, and their lifetimes, which would smooth peaks and dips, are left out.", "A reflectance is a flat surface's at normal incidence, and the colour is that of its mirror reflection in daylight. They and ε are means over polarisations. The film is free-standing and has that mean ε, and the sunlight is AM1.5G. The sphere is far smaller than the wavelength, and a value for a range is a mean over photon energy. The dip is the lowest clear local minimum from 390 to 750 nm, and its place is only rough.", "The lowest plasmon is taken as the first energy at which ε₁ rises through zero with an ε₂ under 2, or under 5 if that zero is sharp. The strongest peak of energy loss can lie far higher. Over 8 eV ε₁ often grazes zero, so the plasmon can be many eV wide, and another zero could have counted. Its energy hasn't been tested against measurement."], "values": {"unscreened_plasma_energy_of_free_electrons_eV": 2.31, "least_unscreened_plasma_energy_over_polarisations_eV": 1.47, "polarisation_of_plasmon_and_onset": "along c", "lowest_plasmon_eV": 14.12, "interband_onset_eV": null, "reflectance_percent": {"450 nm": 38, "550 nm": 42, "633 nm": 45, "650 nm": 46}, "permittivity_at_633_nm": {"ε1": 2.6, "ε2": 14}, "dip_in_reflectance": {"wavelength_nm": 450, "reflectance_percent": 38}, "interband_ε2": {"0.5 eV": 29, "0.75 eV": 31, "1 eV": 28, "1.25 eV": 21, "1.5 eV": 18, "2 eV": 13, "3 eV": 11, "5 eV": 8.8}, "colour_CIELAB": {"L*": 71, "a*": 1, "b*": 4, "C*": 4}, "sunlight_absorbed_by_an_opaque_piece_percent": 52, "daylight_through_a_10_nm_film_percent": 35, "width_of_hyperbolic_range_eV": 0.0, "absorption_of_a_small_sphere_in_water_um2_per_um3": {"400 to 700 nm": 17, "700 to 1350 nm": 6.6}, "mean_interband_ε2_from_800_to_2500_nm": 26}, "structure": {"cell": {"a": 15.234, "b": 7.865, "c": 7.833}, "sites": [["Y", "4a", 0, 0, 0], ["Y", "16g", 0.1289, 0.1723, 0.3286], ["Sn", "8d", 0.2096, 0, 0], ["Si", "8f", 0, 0.1244, 0.6245]], "relaxed_in": "r²SCAN", "starting_structure": "a calculated one from the Alexandria database"}, "ground_state": {"method": "r²SCAN", "program": "dft", "energy_above_hull_meV_per_atom": 33, "magnetic_order": "none"}, "notes_on_the_results": {"notes": ["The free electrons' plasma energy is 2.31 eV (1.5 along a, 2.5 along b and 2.8 along c). The plasmon is given for light polarised along c, where the crystal conducts best. That polarisation's ε₁ first rises through zero at 0.43 eV, but with an ε₂ of 38 that is too damped to count as a plasmon. The lowest zero that is sharp, or has little loss, is the plasmon at 14.12 eV.", "For light polarised along c, the ε₂ of the transitions between bands is already over 1 at 0.3 eV, the lowest energy that is looked at, so no onset is given. A clear window, in which it stays under 1 just above the plasmon, is looked for only where the plasmon lies under 5 eV.", "At 633 nm, by axis, ε is 6.6 + 15i along a, 1.6 + 14i along b and −0.28 + 12i along c. Depending on the polarisation, it reflects 44% along a, 46% along b and 45% along c, a contrast of 2 points.", "The absorption of a small sphere of it in water has no strong, clear peak between 0.5 and 5 eV, but rises to 55 μm² per μm³ by 5 eV. The sphere's plasmon needs ε₁ near −3.5 and a small ε₂.", "From 4.11 eV to 5.12 eV, ε₁ is negative for one polarisation and positive for another, and that is the widest of several such stretches. But to count as hyperbolic it has to be larger in size than ε₂ in both, and no such range is 0.05 eV wide. Within that stretch it comes nearest at 4.75 eV, where ε is −1.6 + 9.2i along a, 1.5 + 8.6i along b and 1.5 + 9.6i along c."]}, "run_times": {"this_property": ["r²SCAN single point with independent-particle optics (18 atoms, 128 k-points, 64-point k-mesh for the optics, 271 bands, k·p interpolation between the k-points): 59 s on 16 vCPUs (AMD EPYC)."]}}